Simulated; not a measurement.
{"formula": "Sc4Ag3", "space_group": "I4/mmm", "property": "a calculation that gave no result", "of": {"calculation": "magnetocrystalline anisotropy", "settings": {"functional": "r2SCAN", "self-consistent": false}}, "method": {"name": "magnetocrystalline anisotropy, for the crystal as relaxed in r²SCAN", "program": "dft"}, "notes": ["The remaining notes are on the crystal's structure and ground state.", "r²SCAN can give a metal moments that are too large, or that the real one lacks, and can choose the wrong order."], "caution": "The crystal's structure or ground state is in some doubt; see the notes after the results.", "structure": {"cell": {"a": 3.487, "c": 23.963}, "sites": [["Sc", "4e", 0, 0, 0.1566], ["Sc", "4e", 0, 0, 0.4301], ["Ag", "2a", 0, 0, 0], ["Ag", "4e", 0, 0, 0.2825]], "relaxed_in": "r²SCAN", "starting_structure": "a calculated one from the Alexandria database"}, "ground_state": {"method": "r²SCAN", "program": "dft", "energy_above_hull_meV_per_atom": 47, "magnetic_order": "ferromagnetic", "kind_of_order_is_decided_in_this_method": false}, "notes_on_the_results": {"notes": ["The anisotropy is not settled, since the spins' response to spin–orbit coupling could not be solved.", "The remaining notes are on the crystal's structure and ground state.", "The magnetic order is undecided, since the lowest states are too close to rank with confidence."]}, "run_times": {"this_calculation": ["r²SCAN single point with force-theorem magnetic anisotropy, stopped by an error (7 atoms, 288 k-points, spin-polarised): 22 s on 16 vCPUs (Intel Xeon)."]}}